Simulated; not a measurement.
{"formula": "Pb2CdOsO6", "space_group": "P2_1/c", "property": "Mössbauer parameters", "of": {"nucleus": "189Os"}, "method": {"name": "r²SCAN", "program": "dft", "known_error": "These runs use the DFT code's usual PAW data, as the ground state did."}, "notes": ["The parameters are for atoms at rest. Velocities are for the γ ray of 36.2 keV. The coupling is eQVzz, for the ground level's tabulated quadrupole moment Q of +860 mb (Stone, IAEA, INDC(NDS)-0833, 2021).", "The hyperfine field rests on the calculated magnetic order, leaves out its orbital and dipolar parts, which can be as large, and isn't given as a value. It has hardly been tested at this nucleus, and may be several times off.", "The isomer shift is against a source of ¹⁸⁹Ir, from the density at the nucleus by a straight line that is fitted to the measured shifts of 5 sites. So few sites, none of them in an alloy, make the known error itself unsure, and three of them are complex ions, which we calculated in salts of our own choice. We haven't compared this nucleus's calculated couplings with measured ones.", "Spin–orbit coupling is left out, which can move the gradients at and beside Pb and Os. In our tests it moved some heavy elements' by next to nothing, and Bi's in Bi₂Se₃ by over half.", "The gradients are those of the magnetic state, whose order, uneven filling of the orbitals or slight distortion can give a site a gradient or an asymmetry that the structure's symmetry forbids.", "The gradient at Os depends on how its open d shell is filled, which spin–orbit coupling, left out here, can change. In our tests on four salts of Fe with nearly degenerate d orbitals, the splittings were mostly 1.6 to 3 times too large.", "Where the asymmetry is near 1, the signs and Vzz's axis say little.", "The remaining notes are on the crystal's structure and ground state.", "Without a U, r²SCAN can turn an insulating oxide or halide with moments into a metal.", "The magnetic orders were compared without spin–orbit coupling, which is strong on Os, and can change which is lowest.", "r²SCAN can give a metal moments that are too large, or that the real one lacks, and can choose the wrong order."], "values": {"sites": {"Os": {"isomer_shift_mm_per_s": -0.62, "quadrupole_coupling_mm_per_s": -2.45, "Vzz_1e21_V_per_m2": -3.44, "asymmetry": 0.86, "Vzz_axis": "at 32° to its shortest bond (to O)", "contact_hyperfine_field_T": null}}}, "structure": {"cell": {"a": 5.691, "b": 5.895, "c": 9.922, "beta": 124.65}, "sites": [["Pb", "4e", 0.2381, 0.0409, 0.7446], ["Cd", "2a", 0, 0, 0], ["Os", "2d", 0.5, 0, 0.5], ["O", "4e", 0.184, 0.1801, 0.4624], ["O", "4e", 0.2689, 0.7324, 0.447], ["O", "4e", 0.3627, 0.0393, 0.2722]], "relaxed_in": "r²SCAN", "starting_structure": "a calculated one from the Alexandria database"}, "ground_state": {"method": "r²SCAN", "program": "dft", "energy_above_hull_meV_per_atom": 0, "magnetic_order": "ferromagnetic"}, "notes_on_the_results": {"notes": ["At Os the calculation gives a contact hyperfine field of −77.1 T, counted as positive along the crystal's net spin moment.", "By Löwdin's projections in the DFT code, Os's d orbitals hold 5.63 electrons, and dxy + dx²−y² − (dxz + dyz)/2 − dz² is +0.01, with z along the axis of Vzz. These counts move charge from anions to cations, so they compare only between sites with like neighbours, and to about 0.03 electron. A positive imbalance makes Vzz more positive, but uneven p orbitals, which aren't counted, often outweigh it."]}, "run_times": {"this_property": ["r²SCAN single point with electric field gradients (20 atoms, 672 k-points, spin-polarised): 1.7 min on 16 vCPUs (Intel Xeon).", "r²SCAN single point with electric field gradients on a coarser k-mesh as a check (20 atoms, 336 k-points, spin-polarised): 89 s on 16 vCPUs (Intel Xeon).", "r²SCAN single point (20 atoms, 576 k-points, spin-polarised): 4.2 min on 16 vCPUs (Intel Xeon).", "Together these used 2.0 vCPU-hours."]}}